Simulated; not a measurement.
{"formula": "YScZn2", "space_group": "P4/mmm", "property": "optical response and colour of a metal", "method": {"name": "r²SCAN", "program": "dft", "known_error": "In our tests on 21 metals, its reflectance near 633 nm missed the measured one by 4 percentage points in the median, but by 19 to 28 in copper, TiN and AuAl₂, and in an earlier test by 38 in VN."}, "notes": ["The spectrum is that of independent particles, without local fields or spin–orbit coupling. The free electrons' damping isn't calculated, but taken as 0.1 eV. The transitions between bands are smeared by 0.1 eV, and their lifetimes, which would smooth peaks and dips, are left out.", "A reflectance is a flat surface's at normal incidence, and the colour is that of its mirror reflection in daylight. They and ε are means over polarisations. The film is free-standing and has that mean ε, and the sunlight is AM1.5G. The sphere is far smaller than the wavelength, and a value for a range is a mean over photon energy. The dip is the lowest clear local minimum from 390 to 750 nm, and its place is only rough.", "The lowest plasmon is taken as the first energy at which ε₁ rises through zero with an ε₂ under 2, or under 5 if that zero is sharp. The strongest peak of energy loss can lie far higher. Over 8 eV ε₁ often grazes zero, so the plasmon can be many eV wide, and another zero could have counted. Its energy hasn't been tested against measurement."], "values": {"unscreened_plasma_energy_of_free_electrons_eV": 3.93, "least_unscreened_plasma_energy_over_polarisations_eV": 2.77, "polarisation_of_plasmon_and_onset": "across c", "lowest_plasmon_eV": 13.0, "interband_onset_eV": null, "reflectance_percent": {"450 nm": 46, "550 nm": 48, "633 nm": 51, "650 nm": 51}, "permittivity_at_633_nm": {"ε1": 1.2, "ε2": 18}, "dip_in_reflectance": {"wavelength_nm": 410, "reflectance_percent": 45}, "interband_ε2": {"0.5 eV": 30, "0.75 eV": 16, "1 eV": 12, "1.25 eV": 20, "1.5 eV": 20, "2 eV": 17, "3 eV": 13, "5 eV": 4.9}, "colour_CIELAB": {"L*": 75, "a*": 1, "b*": 2, "C*": 2}, "sunlight_absorbed_by_an_opaque_piece_percent": 48, "daylight_through_a_10_nm_film_percent": 28, "width_of_hyperbolic_range_eV": 0.0, "absorption_of_a_small_sphere_in_water_um2_per_um3": {"400 to 700 nm": 16, "700 to 1350 nm": 6.4}, "mean_interband_ε2_from_800_to_2500_nm": 18}, "structure": {"cell": {"a": 3.444, "c": 6.903}, "sites": [["Y", "1a", 0, 0, 0], ["Sc", "1b", 0, 0, 0.5], ["Zn", "2h", 0.5, 0.5, 0.2791]], "relaxed_in": "r²SCAN", "starting_structure": "a calculated one from the Alexandria database"}, "ground_state": {"method": "r²SCAN", "program": "dft", "energy_above_hull_meV_per_atom": 4, "magnetic_order": "none"}, "notes_on_the_results": {"notes": ["The free electrons' plasma energy is 3.93 eV (4.4 across c and 2.8 along c). The plasmon is given for light polarised across c, where the crystal conducts best. That polarisation's ε₁ first rises through zero at 0.95 eV, but with an ε₂ of 8.6 that is too damped to count as a plasmon. The lowest zero that is sharp, or has little loss, is the plasmon at 13.00 eV. By axis, the lowest plasmons are: none under 8 eV (a zero at 0.95 eV is too damped) across c and 5.00 eV (a zero at 0.34 eV is too damped) along c.", "Up to 8 eV, the mean ε₂ of the transitions between bands has local peaks of 20 at 1.4 eV and 8.3 at 6.5 eV. For light polarised across c, the ε₂ of the transitions between bands is already over 1 at 0.3 eV, the lowest energy that is looked at, so no onset is given. A clear window, in which it stays under 1 just above the plasmon, is looked for only where the plasmon lies under 5 eV.", "At 633 nm, depending on the polarisation, it reflects 51% across c and 49% along c, a contrast of 3 points by the unrounded values.", "Between 0.5 and 5 eV, a small sphere of it in water absorbs with its most prominent peak at 4.84 eV, where its cross-section for each volume is 91 μm² per μm³ and ε is −1.7 + 3.7i for the polarisation that absorbs most. The sphere's plasmon needs ε₁ near −3.5 and a small ε₂.", "From 5.00 eV to 6.11 eV, ε₁ is negative for one polarisation and positive for another, and that is the widest of several such stretches. But to count as hyperbolic it has to be larger in size than ε₂ in both, and no such range is 0.05 eV wide. Within that stretch it comes nearest at 5.07 eV, where ε is −1.2 + 5.9i across c and 0.69 + 3.3i along c."]}, "run_times": {"this_property": ["r²SCAN single point with independent-particle optics (4 atoms, 810 k-points, 405-point k-mesh for the optics, 59 bands, k·p interpolation between the k-points): 28 s on 4 vCPUs (AMD EPYC)."]}}